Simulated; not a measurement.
{"formula": "CaRh2Sn", "space_group": "P4/mmm", "property": "Mössbauer parameters", "of": {"nucleus": "119Sn"}, "method": {"name": "r²SCAN", "program": "dft", "known_error": "In our tests its isomer shifts missed 27 measured ones by 0.12 mm/s on average, and its splittings were typically a quarter off, and too large for tin(II)."}, "notes": ["The parameters are for atoms at rest. Velocities are for the γ ray of 23.87 keV. The splitting has the sign of eQVzz, for the excited level's tabulated quadrupole moment Q of −132 mb (Stone, IAEA, INDC(NDS)-0833, 2021).", "The isomer shift is against CaSnO₃ or SnO₂, from the density at the nucleus by a straight line that is fitted to the measured shifts of 27 sites. How well it ranks similar crystals hasn't been tested.", "Spin–orbit coupling is left out, which can move the gradients at and beside Sn. In our tests it moved some heavy elements' by next to nothing, and Bi's in Bi₂Se₃ by over half."], "caution": "The crystal's structure or ground state is in some doubt; see the notes after the results.", "structure": {"cell": {"a": 4.496, "c": 3.452}, "sites": [["Ca", "1a", 0, 0, 0], ["Rh", "2e", 0, 0.5, 0.5], ["Sn", "1c", 0.5, 0.5, 0]], "relaxed_in": "r²SCAN", "starting_structure": "a calculated one from the Open Quantum Materials Database"}, "values": {"sites": {"Sn": {"isomer_shift_mm_per_s": 1.46, "quadrupole_splitting_mm_per_s": -0.74, "Vzz_1e21_V_per_m2": 8.96, "asymmetry": 0, "Vzz_axis": "along c"}}}, "ground_state": {"method": "r²SCAN", "program": "dft", "energy_above_hull_meV_per_atom": 49, "magnetic_order": "none"}, "notes_on_the_results": {"notes": ["By Löwdin's projections, Sn's valence shell holds 1.27 s and 2.75 p electrons, of which the p orbital along the axis of Vzz holds 0.84 electrons, and the two across it 0.96 each on average. These counts move charge from anions to cations, so they compare only between sites with like neighbours, and to about 0.03 electron. In our tests an imbalance of under 0.2 electron followed the gradient poorly. In a few test crystals an s electron was worth about +3.6 mm/s of shift, and a p electron −0.4.", "The remaining notes are on the crystal's structure and ground state.", "Another structure of this formula, one built by analogy with a form of CaRh₂Si, in space group P6_3/mmc, lies 41 meV per atom below the crystal."]}, "run_times": {"this_property": ["r²SCAN single point with electric field gradients (4 atoms, 14,256 k-points): 21 s on 16 vCPUs (Intel Xeon).", "r²SCAN single point with electric field gradients (4 atoms, 5,408 k-points): 20 s on 4 vCPUs (Intel Xeon).", "r²SCAN single point (4 atoms, 3,146 k-points): 20 s on 4 vCPUs (Intel Xeon).", "Together these used 8.3 vCPU-minutes."]}}